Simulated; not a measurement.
{"formula": "SrMgPdGa2", "space_group": "Imm2", "property": "Bader charges", "method": {"name": "r²SCAN, with Bader's analysis of the density", "program": "our DFT code", "known_error": "In our tests on over 100 crystals, our DFT code's and VASP's mean charges of an element differed by 0.01 e in the median, and by about 0.3 e at most, in perchlorates, where our DFT code's match a calculation with all the electrons."}, "notes": ["Sites are numbered by element in the order of the structure's list, and are given only where an element's atoms differ by 0.05 e or more.", "A Bader charge is not an oxidation state: in a salt it's usually smaller, and in an alloy it also counts how the atoms share the space.", "Our own script averages the atoms' charges, and gives any maximum of the density on a bond between two like atoms of a non-metal or metalloid to those atoms.", "Electrons between the atoms, as in an electride, count as an atom's unless the density has a maximum there."], "values": {"mean_charges_e": {"Sr": 1.37, "Mg": 1.47, "Pd": -1.47, "Ga": -0.69}, "charges_of_unlike_sites_e": {"Ga1": -1.0, "Ga2": -0.37}, "mean_basin_volumes_Å3": {"Sr": 19.5, "Mg": 7.3, "Pd": 29.8, "Ga": 25.4}}, "structure": {"cell": {"a": 4.328, "b": 4.439, "c": 11.169}, "sites": [["Sr", "2a", 0, 0, 0], ["Mg", "2b", 0, 0.5, 0.2484], ["Pd", "2a", 0, 0, 0.6165], ["Ga", "2a", 0, 0, 0.3907], ["Ga", "2b", 0, 0.5, 0.7465]], "relaxed_in": "r²SCAN", "starting_structure": "a calculated one from the Alexandria database"}, "ground_state": {"method": "r²SCAN", "program": "our DFT code", "energy_above_hull_meV_per_atom": 77, "magnetic_order": "none"}, "run_times": {"this_property": ["Our DFT code, r²SCAN single point with Bader charges (5 atoms, 864 k-points): 27 s on 4 vCPUs (AMD EPYC)."]}}